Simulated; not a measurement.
{"formula": "CsCrAs2O7", "space_group": "P2_1/c", "property": "relaxed structure and formation energy", "method": {"name": "r²SCAN+U (U = 1 eV on Cr)", "program": "dft", "known_error": "On oxides and halides with a U in our tests, it missed measured formation enthalpies by 0.03 eV per atom and volumes by 1% on average. Its competing phases and elements may have used any of our builds. Put on one zero, their energies agreed within 0.13 meV per atom in nine of ten, but about one magnetic run in fifty ended in another state."}, "notes": ["A learned potential took the relaxation's first steps, and DFT finished it. No distortion of lower symmetry was looked for, except any that an order of spins or orbitals brings, so the crystal may be unstable against one.", "The hull is built from a list of measured and predicted phases of these elements, in the same method. Most of those were relaxed by a learned potential and then loosely by DFT, which in a few left the potential's cell as it was.", "The energies of the metals with a U, and of O₂, F₂ and Cl₂, each have a shift that is fitted to measured formation enthalpies.", "A label such as As1 counts that element's sites, in the structure's order.", "The formation energy is relative to bcc Cs, Cr's fitted energy, black As (not its usual form) and O₂'s fitted energy.", "Our list of phases has no other structure of this formula, so none was compared.", "Its gap is called direct or indirect in the zone of the magnetic cell, which is twice as large as the crystal's primitive cell and folds its bands.", "In our tests on oxides, the gap in r²SCAN with a U missed measured ones by 0.5 eV on average, and was about as often too wide as too narrow.", "r²SCAN+U can choose the wrong magnetic order, or give one to a crystal that really has none."], "values": {"formation_energy_eV_per_atom": -1.818, "energy_above_hull_meV_per_atom": 0, "band_gap_eV": 2.85, "gap_is_direct": true, "least_direct_gap_eV": 2.85, "density_g_per_cm3": 4.42, "volume_Å3_per_atom": 15.24, "magnetic_order": "antiferromagnetic", "kind_of_order_is_decided_in_this_method": true, "net_moment_μB_per_formula_unit": 0.0, "dimensions_of_bonding": 3, "is_polar": false, "nearest_neighbours_Å": {"As–O": 1.64, "Cr–O": 1.95, "Cs–O": 2.96}, "neighbours": {"Cs": "10 O at 2.96 to 3.39 Å [2 more O at 3.79 to 3.89 Å]", "Cr": "6 O at 1.95 to 2.03 Å [CrO₆ octahedron, angles 83 to 96°]", "As1 and As2": "4 O at 1.64 to 1.78 Å [AsO₄ tetrahedron, angles 103 to 117°]", "O1, O2 and O6": "1 As at 1.67 to 1.68 Å, 1 Cr at 1.95 to 2.03 Å (As–O–Cr 134 to 139°) and 2 Cs at 2.96 to 3.28 Å", "O3, O4 and O7": "1 As at 1.64 to 1.68 Å, 1 Cr at 1.97 to 1.99 Å (As–O–Cr 126 to 162°) and 1 Cs at 3.05 to 3.39 Å", "O5": "2 As at 1.76 and 1.78 Å (118° apart) and 1 Cs at 3.31 Å"}, "shortest_distances_of_other_pairs_Å": {"Cs–As": 3.65, "Cs–Cr": 3.96}, "lowest_mixture_of_other_formulas": [{"formula": "CrAsO4", "space_group": "Pbcn", "share_of_atoms": 0.545, "formation_energy_eV_per_atom": -1.836, "structure_is_from": "our own calculations"}, {"formula": "CsAsO3", "space_group": "P2_1/c", "share_of_atoms": 0.455, "formation_energy_eV_per_atom": -1.762, "structure_is_by_analogy": true}], "energy_above_that_mixture_meV_per_atom": -15}, "measured": ["Measured at an unlisted temperature: a = 7.908 Å, b = 10.081 Å, c = 8.637 Å and β = 105.84° (Bouhassine and Boughzala, Acta Crystallographica E, 2015; COD 2240700). The relaxed volume is 1.3% larger. In the measured cell, the relaxed fractional coordinates put every atom within 0.04 Å of its measured place.", "Measured: volume 15.05 Å³/atom (293 K, diffraction)."], "structure": {"cell": {"a": 7.94, "b": 10.115, "c": 8.685, "beta": 105.92}, "sites": [["Cs", "4e", 0.1792, 0.1965, 0.0441], ["Cr", "4e", 0.2393, 0.6009, 0.2668], ["As", "4e", 0.1358, 0.5895, 0.8408], ["As", "4e", 0.4304, 0.6315, 0.686], ["O", "4e", 0.0169, 0.5074, 0.276], ["O", "4e", 0.0968, 0.7404, 0.7587], ["O", "4e", 0.1523, 0.5804, 0.0334], ["O", "4e", 0.2956, 0.6054, 0.505], ["O", "4e", 0.3372, 0.5361, 0.8134], ["O", "4e", 0.3655, 0.075, 0.7817], ["O", "4e", 0.4414, 0.7116, 0.2531]], "relaxed_in": "r²SCAN+U (U = 1 eV on Cr)", "before_relaxation": {"source": "a measured one from the Crystallography Open Database", "space_group": "P2_1/c", "cell": {"a": 7.908, "b": 10.081, "c": 8.637, "beta": 105.84}, "sites": [["Cs", "4e", 0.1816, 0.198, 0.0425], ["Cr", "4e", 0.2391, 0.6003, 0.266], ["As", "4e", 0.1357, 0.5892, 0.8402], ["As", "4e", 0.4313, 0.6314, 0.6858], ["O", "4e", 0.0167, 0.5082, 0.2756], ["O", "4e", 0.0967, 0.7403, 0.7594], ["O", "4e", 0.1538, 0.5802, 0.0338], ["O", "4e", 0.3001, 0.6049, 0.5039], ["O", "4e", 0.3363, 0.5371, 0.8122], ["O", "4e", 0.3645, 0.0742, 0.7798], ["O", "4e", 0.4413, 0.7111, 0.2514]]}}, "notes_on_the_results": {"notes": ["Through its 6 O, Cr shares corners with 6 As. Through its 4 O, each As shares corners with 3 Cr and 1 As (As–O–As 118°). That count leaves out Cs.", "The relaxed crystal is itself among the listed phases, one from the Materials Project, and the Materials Project or the COD lists a sample in its space group.", "Occupations of the d shells' natural orbitals, out of 1 for each spin, with U = 1 eV on Cr: Cr, majority 0.97 × 3, 0.28, 0.26 and minority 0.22, 0.21, 0.09 × 2, 0.08."]}, "run_times": {"relaxation_and_ground_state": ["The learned potential PET-OMat, first guess at the structure, which DFT may not use (44 atoms): 17 s on 4 vCPUs (AMD EPYC).", "r²SCAN+U single point, 18 runs: from 18 s (44 atoms, 12 k-points, light settings) to 3.2 min (44 atoms, 72 k-points, spin-polarised) on 4 vCPUs, summing to 19 min.", "r²SCAN+U single point, 3 runs (spin-polarised): from 28 s (88 atoms, 6 k-points, light settings) to 73 s (88 atoms, 36 k-points) on 16 vCPUs, summing to 2.2 min.", "r²SCAN+U single point (44 atoms, 72 k-points, spin-polarised): 6 s on one H100 GPU.", "r²SCAN+U relaxation (44 atoms, 16 k-points, spin-polarised, 7 steps): 3.7 min on 4 vCPUs (Intel Xeon Platinum 8259CL).", "r²SCAN+U single point with band energies, 2 runs (88 atoms, 36 k-points, spin-polarised): 68 s (bands at 5 k-points) and 2.3 min (bands at 28 k-points) on 16 vCPUs (AMD EPYC).", "Together these used 3.0 vCPU-hours and 6 s of an H100."]}}